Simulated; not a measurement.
{"formula": "BaSr14Ca", "space_group": "P4/mmm", "property": "Bader charges", "method": {"name": "r²SCAN, with Bader's analysis of the density", "program": "our DFT code", "known_error": "In our tests on over 100 crystals, our DFT code's and VASP's mean charges of an element differed by 0.01 e in the median, and by about 0.3 e at most, in perchlorates, where our DFT code's match a calculation with all the electrons."}, "notes": ["Sites are numbered by element in the order of the structure's list, and are given only where an element's atoms differ by 0.05 e or more.", "A Bader charge is not an oxidation state: in a salt it's usually smaller, and in an alloy it also counts how the atoms share the space.", "Our own script averages the atoms' charges, and gives any maximum of the density on a bond between two like atoms of a non-metal or metalloid to those atoms.", "Electrons between the atoms, as in an electride, count as an atom's unless the density has a maximum there."], "caution": "The crystal's structure or ground state is in some doubt; see the notes after the results.", "structure": {"cell": {"a": 9.572, "c": 9.687}, "sites": [["Ba", "1a", 0, 0, 0], ["Sr", "1b", 0, 0, 0.5], ["Sr", "1d", 0.5, 0.5, 0.5], ["Sr", "2e", 0, 0.5, 0.5], ["Sr", "2f", 0, 0.5, 0], ["Sr", "8r", 0.2557, 0.2557, 0.2479], ["Ca", "1c", 0.5, 0.5, 0]], "relaxed_in": "r²SCAN", "starting_structure": "a calculated one from the Alexandria database"}, "values": {"mean_charges_e": {"Ba": 0.34, "Sr": 0.08, "Ca": -1.48}, "charges_of_unlike_sites_e": {"Sr1": 0.11, "Sr2": -0.2, "Sr3": 0.04, "Sr4": -0.07, "Sr5": 0.16}, "mean_basin_volumes_Å3": {"Ba": 52.5, "Sr": 53.7, "Ca": 82.7}}, "ground_state": {"method": "r²SCAN", "program": "our DFT code", "energy_above_hull_meV_per_atom": 28, "magnetic_order": "none"}, "notes_on_the_results": {"notes": ["The remaining notes are on the crystal's structure and ground state.", "The crystal's relaxation moved far from the starting structure.", "Another structure of this formula, one from Alexandria in space group P4/mmm too, with much the same sites but 2% larger in volume, lies 6 meV per atom below the crystal."]}, "run_times": {"this_property": ["Our DFT code, r²SCAN single point with Bader charges (16 atoms, 250 k-points): 25 s on 16 vCPUs (AMD EPYC)."]}}